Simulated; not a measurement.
{"formula": "C10H8AuCl2N3O3", "space_group": "C2/c", "property": "relaxed structure and formation energy", "method": {"name": "r²SCAN+rVV10", "program": "dft", "known_error": "On molecular and organic crystals with hydrogen in our tests, none with a Hubbard U, it put 14 formation energies 0.1 eV per atom below their measured enthalpies, and made volumes 5% too small, on average. Its competing phases and elements may have used any of our builds. Put on one zero, their energies agreed within 0.13 meV per atom in nine of ten, but about one magnetic run in fifty ended in another state."}, "notes": ["The values with spin–orbit coupling rest on a further run, with no atom moved. All the others leave it out.", "The hull is built from a list of measured and predicted phases of these elements, in the same method. Most of those were relaxed by a learned potential and then loosely by DFT, which in a few left the potential's cell as it was.", "In our tests the cohesive energies of 22 transition metals missed by 0.4 eV per atom on average, and a compound carries its elements' errors in proportion.", "The formation energy leaves out zero-point energy, which matters with so much hydrogen.", "The cohesive energy is relative to free atoms, and not to free molecules.", "An organic compound can lie far above the hull and still keep, since its bonds change only over high barriers.", "The groups are judged by their atoms' distances, and leave out bonds to metals.", "A label such as C1 counts that element's sites, in the structure's order.", "The formation energy is relative to fcc Au, graphite, O₂ molecules, N₂ molecules, H₂ molecules and Cl₂ molecules.", "Our list of phases has no other structure of this formula, so none was compared."], "caution": "Some of these results are doubtful; see the notes after them.", "values": {"formation_energy_eV_per_atom": -0.126, "energy_above_hull_meV_per_atom": 420, "cohesive_energy_eV_per_atom": 4.76, "band_gap_eV": 1.29, "gap_is_direct": true, "least_direct_gap_eV": 1.29, "density_g_per_cm3": 2.73, "volume_Å3_per_atom": 10.93, "magnetic_order": "none", "formation_energy_with_spin_orbit_eV_per_atom": -0.129, "band_gap_with_spin_orbit_eV": 1.34, "least_direct_gap_with_spin_orbit_eV": 1.34, "covalent_groups_of_non_metals_per_formula_unit": {"C10H8N2": 1, "NO3": 1}, "dimensions_of_bonding": 0, "is_polar": false, "nearest_neighbours_Å": {"C–H": 1.08, "O–N": 1.25, "C–N": 1.34, "Au–N": 2.04, "Au–Cl": 2.28}, "neighbours": {"Au": "2 N at 2.04 Å (80° apart) and 2 Cl at 2.28 Å [AuN₂Cl₂ square, angles 80 to 96°]", "C1": "1 N at 1.36 Å and 2 C at 1.39 and 1.45 Å", "C2, C4 and C5": "1 H at 1.08 to 1.09 Å and 2 C at 1.38 to 1.39 Å (C–C–C 119 to 120°)", "C3": "1 H at 1.08 Å, 1 N at 1.34 Å and 1 C at 1.38 Å (N–C–C 121°)", "O1 and O2": "1 N at 1.25 to 1.26 Å", "N1": "3 O (1 at 1.25 and 2 at 1.26 Å)", "N2": "2 C at 1.34 and 1.36 Å (121° apart) and 1 Au at 2.04 Å", "H1, H2, H3 and H4": "1 C at 1.08 to 1.09 Å", "Cl": "1 Au at 2.28 Å"}, "lowest_mixture_of_other_formulas": [{"formula": "NH4Cl", "space_group": "P-43m", "share_of_atoms": 0.444, "formation_energy_eV_per_atom": -0.706, "structure_is_from": "the Materials Project"}, {"formula": "C", "share_of_atoms": 0.315}, {"formula": "CO2", "space_group": "Pa-3", "share_of_atoms": 0.167, "formation_energy_eV_per_atom": -1.384, "structure_is_from": "the Materials Project"}, {"formula": "N2", "space_group": "P4_2/mnm", "share_of_atoms": 0.037, "formation_energy_eV_per_atom": -0.047, "structure_is_from": "the Materials Project"}, {"formula": "Au", "share_of_atoms": 0.037}], "energy_above_that_mixture_meV_per_atom": 420}, "structure": {"cell": {"a": 6.747, "b": 13.879, "c": 12.63, "beta": 93.29}, "sites": [["Au", "4e", 0, 0.1701, 0.25], ["C", "8f", 0.0549, 0.0302, 0.8012], ["C", "8f", 0.1124, 0.1127, 0.8568], ["C", "8f", 0.203, 0.0675, 0.4353], ["C", "8f", 0.2155, 0.1033, 0.9545], ["C", "8f", 0.2382, 0.4875, 0.0054], ["O", "4e", 0, 0.5222, 0.25], ["O", "8f", 0.0928, 0.3421, 0.8233], ["N", "4e", 0, 0.6122, 0.25], ["N", "8f", 0.1006, 0.058, 0.3423], ["H", "8f", 0.0769, 0.1835, 0.8246], ["H", "8f", 0.1588, 0.4965, 0.9289], ["H", "8f", 0.2352, 0.1405, 0.461], ["H", "8f", 0.2395, 0.3337, -0.0003], ["Cl", "8f", 0.1211, 0.2878, 0.3615]], "relaxed_in": "r²SCAN+rVV10", "before_relaxation": {"source": "a measured one from the Crystallography Open Database", "space_group": "C2/c", "cell": {"a": 6.924, "b": 14.046, "c": 13.056, "beta": 96.56}, "sites": [["Au", "4e", 0, 0.1697, 0.25], ["C", "8f", 0.0537, 0.0274, 0.8014], ["C", "8f", 0.1119, 0.1077, 0.8565], ["C", "8f", 0.2005, 0.0683, 0.4372], ["C", "8f", 0.2136, 0.0996, 0.9538], ["C", "8f", 0.2437, 0.4899, 0.0065], ["O", "4e", 0, 0.5281, 0.25], ["O", "8f", 0.1008, 0.3406, 0.8192], ["N", "4e", 0, 0.6158, 0.25], ["N", "8f", 0.0965, 0.0595, 0.3426], ["H", "8f", 0.0823, 0.1688, 0.8278], ["H", "8f", 0.1751, 0.4966, 0.9396], ["H", "8f", 0.2341, 0.1297, 0.4639], ["H", "8f", 0.2466, 0.3452, 0.0074], ["Cl", "8f", 0.113, 0.2845, 0.3613]]}}, "measured": ["Measured at 150 K: a = 6.924 Å, b = 14.046 Å, c = 13.056 Å and β = 96.56° (Bjernemose et al., Acta Crystallographica E, 2004; COD 2204551). The relaxed volume is 6.4% smaller. In the measured cell, the relaxed fractional coordinates put every atom but H within 0.09 Å of its measured place, and every H within 0.22 Å. A measured place of H is often rough, above all where it was found with X-rays, which hardly see H and put it too near the atom that it is bonded to."], "notes_on_the_results": {"notes": ["DFT reaches this structure both by itself and after a learned potential has taken the relaxation's first steps. No distortion of lower symmetry was looked for, except any that an order of spins or orbitals brings, so the crystal may be unstable against one.", "Its volume ends 6% smaller than in the measured structure from which it began. The calculation leaves out thermal and zero-point expansion.", "The strongest bonds, judged by their lengths, form separate AuC₁₀N₂H₈Cl₂ and NO₃ groups, and the shortest contact between those is O–H at 2.20 Å. Between atoms other than H it is Au–O at 2.95 Å.", "No moments survive from a start with parallel spins.", "The band gap is direct, at the zone-boundary point k = (0, 1, 0). The conduction bands are as low at Γ, to within 0.01 eV. Here k is in the reciprocal axes of the conventional cell.", "In our tests on crystals of molecules, so narrow a gap in r²SCAN+rVV10 was typically 25 to 40% narrower than HSE06's."]}, "run_times": {"relaxation_and_ground_state": ["The learned potential PET-MAD, first guess at the structure, which DFT may not use (54 atoms): 31 s on 4 vCPUs (AMD EPYC).", "r²SCAN+rVV10 single point, 3 runs (54 atoms): from 11 s (12 k-points) to 35 s (16 k-points, spin-polarised) on 16 vCPUs (Intel Xeon), summing to 67 s.", "r²SCAN+rVV10 relaxation, 4 runs (54 atoms): from 10 s (12 k-points, 4 steps) to 40 s (12 k-points, 8 steps) on 16 vCPUs (AMD EPYC), summing to 87 s.", "r²SCAN+rVV10 single point with band energies, 2 runs (54 atoms, 16 k-points): 25 s (bands at 46 k-points) and 28 s (bands at 20 k-points) on 16 vCPUs (Intel Xeon).", "r²SCAN+rVV10+SOC single point with band energies (54 atoms, 12 k-points, bands at 10 k-points): 14 s on 16 vCPUs (AMD EPYC).", "Together these used 61 vCPU-minutes."]}}